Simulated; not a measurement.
{"material": "amorphous SiO₂/largely crystalline HfO₂ with an oxide layer of 75% P and 25% Ba", "family": "dipole layers between amorphous silica and largely crystalline hafnia", "design": {"dopant": "P", "codopant": "Ba", "share": 25}, "added_cations_1e14_per_cm2": {"Ba": 1.81, "P": 5.44}, "method": "Learned potentials made this structure. NEP89 quenched the two films, and PET-MAD relaxed them, and then, with every mass set to 25 u, melted the middle of the stack at 5000 K, held it at 3200 K for 4.5 ps, cooled it to 1400 K in 9 ps and then to 100 K, and relaxed it. r²SCAN at 500 eV (PAW, Γ point, dipole correction) then relaxed it for up to 12 steps, towards 0.12 eV/Å. Atoms tagged 0 stayed where the potentials put them, and those tagged 2 moved as one body. The undoped stacks' and crystalline oxides' values were calculated beforehand in the DFT code, with the same PAW files. A threshold shift is the vacuum step of a blank, which is the same stack with a layer of HfO₂, less this stack's. In trials with P alone, no chain of bonds joined the silica to the hafnia in 3 of 16 cells. The shift of such a cell is that of two separate faces with the oxide between them, and not of a bonded gate stack.", "check_against_measurements": "This method missed its check: for six elements, differences between mean shifts were 0.32 V off, where 0.25 was allowed and predicting no change gives 0.44. That supports a large change's direction, and not its size. The other quantities are unchecked. No measured shift was compared for Ba. No measured shift was compared for P.", "limits": "There is no silicon channel, gate metal or fixed charge, and the layer was put at the interface by hand. The potentials have no explicit long-range electrostatics. PET-MAD's energies favour large dipoles more than r²SCAN's do, so it probably exaggerates differences between layers. The slab's free faces can set its gap. The melt's height is fixed by an assumed volume for each oxide, which the added thickness mostly repeats.", "note": "This is one small glass. Its step scatters from glass to glass by 0.6 to 1.2 V, depending on the layer, so only the mean of many is a prediction. A state's shares are as the DFT code divides it among the atoms, and another division would give other shares.", "zero_of_the_shifts": "The blank only adds HfO₂ to HfO₂, which should shift nothing, yet its vacuum step lies 0.26 ± 0.05 V from that of the stack with no layer, for an unknown cause. So the zero of these shifts is unsure by about that much, and those from the blank were mostly more negative than the measured ones.", "threshold_shift_of_all_cells_V": {"mean": -0.817, "standard_error": 0.097, "cells": 127, "mean_from_the_stack_with_no_layer": -0.553}, "r2SCAN": {"vacuum_step_hafnia_less_silica_eV": -0.423, "slab_gap_eV": 4.467, "highest_filled_state_shares": {"O": 0.95, "Si": 0.0, "Hf": 0.04, "P": 0.0, "Ba": 0.0}, "lowest_empty_state_shares": {"O": 0.59, "Si": 0.09, "Hf": 0.23, "P": 0.03, "Ba": 0.06}, "threshold_shift_V": -1.354, "largest_force_left_eV_per_angstrom": 0.08, "dopants": {"Ba": {"effective_coordination_number": 4.94, "oxygen_bond_angstrom": 2.663, "share_of_its_oxygens_on_Si": 0.43, "share_of_its_oxygens_on_Hf": 0.29}, "P": {"effective_coordination_number": 3.8, "oxygen_bond_angstrom": 1.533, "share_of_its_oxygens_on_Si": 0.05, "share_of_its_oxygens_on_Hf": 0.73}}, "Si_O_Si_bridges": 46, "oxygens_on_one_Si": 4, "O_O_bonds": 0}, "structure_from_the_learned_potentials": {"cell_angstrom": [10.5, 10.5, 31.0], "elements": "O O Si O Si Si Si O O O O Si O O O O O O O Si O Si O Si O Si Si O O Si O Si O O O O O Si O O Si O Si Si O O Si O O O O Si Si O O O Si O Si O O O O O O O O Si O Si Si O O O O O Hf O O Hf Hf Hf O O Hf O O O O O Hf O O Hf Hf Hf Hf O O O O O Hf O Hf O O O Hf O O O O O O O Hf Hf Hf Hf Hf O Hf Hf O O O O O O Hf O O Hf O O O Hf O O Hf O O O O O P O Ba P O P Ba O O O O P O O O O O O O P O P O", "tags": "1010111001001001011010101001001001000011101110100000010011100111011000101121211111112112222112121211112112212112222211111121211111112111122111111111111111111111111111111", "positions_angstrom": [[3.61, 1.474, 10.309], [4.858, 1.587, 7.866], [4.994, 6.851, 9.745], [4.294, 5.002, 6.945], [0.225, 2.305, 11.888], [3.252, 1.955, 11.828], [3.034, 7.264, 14.314], [9.667, 4.363, 6.349], [8.791, 8.791, 8.492], [1.673, 1.675, 12.12], [9.619, 6.216, 8.012], [8.195, 3.984, 6.97], [4.213, 5.908, 10.802], [8.882, 0.385, 5.398], [7.023, 5.058, 6.614], [10.43, 2.673, 10.312], [2.601, 3.229, 6.133], [3.965, 0.892, 12.859], [7.914, 2.382, 10.743], [2.325, 1.642, 6.234], [10.174, 9.02, 12.689], [7.65, 1.052, 6.244], [3.301, 8.851, 13.828], [9.894, 7.629, 8.749], [5.484, 9.218, 12.613], [5.708, 5.776, 7.201], [1.197, 8.036, 6.473], [10.128, 6.334, 12.625], [0.794, 8.129, 8.07], [0.125, 5.529, 6.918], [5.955, 8.0, 10.431], [8.999, 10.402, 8.498], [2.305, 1.253, 7.837], [3.198, 6.079, 13.178], [0.942, 1.291, 5.491], [7.701, 0.554, 7.796], [5.988, 5.991, 8.789], [3.509, 1.893, 8.744], [7.409, 10.229, 11.406], [7.294, 5.181, 12.287], [3.17, 5.184, 11.818], [0.524, 9.231, 5.62], [6.648, 8.825, 11.629], [4.44, 9.985, 13.541], [0.114, 3.741, 12.701], [8.339, 3.732, 8.566], [0.101, 5.067, 11.715], [3.242, 3.494, 8.753], [4.696, 9.592, 7.31], [5.389, 7.23, 6.54], [7.774, 2.646, 6.191], [4.857, 0.524, 6.608], [4.173, 8.086, 7.217], [9.929, 7.546, 10.377], [3.883, 7.493, 8.711], [3.593, 0.827, 5.625], [8.964, 3.436, 10.016], [2.54, 10.447, 16.619], [9.653, 7.769, 11.962], [1.544, 5.079, 7.578], [6.196, 0.616, 5.71], [9.562, 1.277, 12.396], [3.525, 3.571, 12.04], [7.829, 7.726, 12.278], [0.556, 6.672, 5.852], [9.359, 0.332, 9.98], [1.637, 5.26, 11.214], [10.387, 0.167, 5.978], [2.803, 8.039, 6.357], [2.924, 4.26, 7.348], [8.496, 0.91, 11.206], [10.269, 0.291, 7.588], [5.06, 2.747, 22.272], [7.778, 2.697, 21.252], [6.063, 4.517, 23.779], [3.0, 1.026, 21.054], [1.788, 6.263, 24.755], [4.995, 6.351, 22.064], [0.499, 3.571, 17.25], [1.796, 6.076, 20.829], [5.54, 6.324, 19.91], [9.316, 2.65, 18.161], [1.496, 5.426, 18.674], [8.441, 8.056, 22.717], [9.473, 1.014, 24.533], [7.561, 9.944, 21.032], [8.471, 0.935, 22.83], [6.061, 1.016, 23.786], [8.259, 2.764, 24.88], [3.118, 8.015, 24.717], [6.951, 6.269, 23.16], [4.357, 9.484, 18.237], [10.102, 9.514, 20.592], [1.788, 9.76, 24.759], [3.92, 8.057, 22.843], [6.952, 2.765, 23.161], [1.728, 2.644, 20.891], [8.257, 6.258, 24.876], [0.547, 1.092, 21.743], [9.669, 7.943, 16.615], [2.378, 8.04, 21.255], [2.552, 6.182, 22.879], [9.475, 4.515, 24.52], [2.361, 3.019, 18.88], [6.493, 2.698, 19.668], [3.114, 1.012, 24.706], [0.037, 2.756, 23.817], [5.298, 6.19, 17.739], [6.952, 9.766, 23.164], [8.484, 4.613, 22.775], [8.518, 4.1, 19.107], [8.257, 9.76, 24.886], [0.036, 6.262, 23.82], [0.035, 9.76, 23.828], [6.061, 8.016, 23.787], [0.748, 4.51, 25.593], [4.003, 4.458, 22.832], [4.052, 1.007, 22.848], [6.267, 10.012, 18.938], [9.131, 4.941, 20.854], [6.074, 6.452, 15.818], [8.006, 6.325, 14.527], [9.474, 8.015, 24.529], [8.527, 8.116, 20.502], [3.116, 4.516, 24.705], [0.484, 4.308, 21.207], [6.362, 2.005, 15.282], [2.572, 9.806, 22.932], [7.801, 10.444, 14.833], [5.686, 4.404, 20.053], [3.289, 6.438, 17.612], [4.987, 9.722, 22.309], [0.748, 1.015, 25.602], [9.177, 0.867, 20.889], [6.372, 8.155, 19.771], [2.756, 4.56, 16.846], [8.086, 1.302, 19.012], [1.787, 2.761, 24.753], [0.747, 8.009, 25.6], [10.192, 6.674, 20.743], [1.616, 9.934, 21.01], [2.981, 4.413, 21.07], [10.491, 2.092, 19.622], [2.578, 2.774, 22.91], [6.486, 0.199, 17.006], [9.428, 4.878, 10.61], [6.575, 0.395, 15.518], [6.35, 4.453, 15.604], [10.308, 5.543, 15.401], [7.212, 6.307, 13.21], [1.561, 7.226, 14.894], [1.796, 4.053, 17.947], [0.41, 9.652, 15.026], [7.179, 7.823, 16.728], [2.357, 8.158, 17.557], [4.078, 6.918, 15.578], [5.229, 10.348, 14.921], [6.865, 3.163, 16.227], [2.028, 10.069, 19.057], [8.406, 3.112, 16.254], [3.563, 6.54, 19.603], [5.498, 1.053, 19.838], [6.307, 2.987, 17.612], [7.488, 6.275, 21.107], [5.85, 6.806, 13.707], [8.495, 7.958, 17.566], [8.345, 9.242, 18.433], [2.861, 9.63, 17.833], [8.582, 6.866, 18.643]]}, "structure_after_r2SCAN": {"cell_angstrom": [10.5, 10.5, 31.0], "elements": "O O Si O Si Si Si O O O O Si O O O O O O O Si O Si O Si O Si Si O O Si O Si O O O O O Si O O Si O Si Si O O Si O O O O Si Si O O O Si O Si O O O O O O O O Si O Si Si O O O O O Hf O O Hf Hf Hf O O Hf O O O O O Hf O O Hf Hf Hf Hf O O O O O Hf O Hf O O O Hf O O O O O O O Hf Hf Hf Hf Hf O Hf Hf O O O O O O Hf O O Hf O O O Hf O O Hf O O O O O P O Ba P O P Ba O O O O P O O O O O O O P O P O", "tags": "1010111001001001011010101001001001000011101110100000010011100111011000101121211111112112222112121211112112212112222211111121211111112111122111111111111111111111111111111", "positions_angstrom": [[3.554, 1.472, 10.3], [4.858, 1.587, 7.866], [4.966, 6.828, 9.745], [4.294, 5.002, 6.945], [0.128, 2.346, 11.887], [3.14, 1.993, 11.794], [2.792, 7.334, 14.157], [9.667, 4.363, 6.349], [8.791, 8.791, 8.492], [1.567, 1.694, 12.065], [9.619, 6.216, 8.012], [8.195, 3.984, 6.97], [4.115, 5.889, 10.741], [8.882, 0.385, 5.398], [7.023, 5.058, 6.614], [10.34, 2.72, 10.314], [2.601, 3.229, 6.133], [3.84, 0.965, 12.839], [7.821, 2.379, 10.726], [2.325, 1.642, 6.234], [10.026, 9.072, 12.633], [7.65, 1.052, 6.244], [3.081, 8.894, 13.629], [9.894, 7.629, 8.749], [5.346, 9.337, 12.517], [5.708, 5.776, 7.201], [1.197, 8.036, 6.473], [9.994, 6.365, 12.614], [0.794, 8.129, 8.07], [0.125, 5.529, 6.918], [5.875, 8.002, 10.425], [8.999, 10.402, 8.498], [2.305, 1.253, 7.837], [3.004, 6.119, 13.072], [0.942, 1.291, 5.491], [7.701, 0.554, 7.796], [5.988, 5.991, 8.789], [3.509, 1.893, 8.744], [7.334, 10.24, 11.338], [7.01, 5.258, 12.115], [3.028, 5.209, 11.734], [0.524, 9.231, 5.62], [6.541, 8.868, 11.608], [4.248, 10.015, 13.45], [0.035, 3.782, 12.697], [8.339, 3.732, 8.566], [-0.016, 5.104, 11.704], [3.242, 3.494, 8.753], [4.696, 9.592, 7.31], [5.389, 7.23, 6.54], [7.774, 2.646, 6.191], [4.857, 0.524, 6.608], [4.173, 8.086, 7.217], [9.891, 7.531, 10.369], [3.883, 7.493, 8.711], [3.593, 0.827, 5.625], [8.867, 3.448, 10.04], [2.267, 10.699, 16.479], [9.532, 7.796, 11.937], [1.544, 5.079, 7.578], [6.196, 0.616, 5.71], [9.466, 1.322, 12.393], [3.383, 3.608, 11.977], [7.716, 7.764, 12.24], [0.556, 6.672, 5.852], [9.326, 0.355, 9.979], [1.494, 5.288, 11.124], [10.387, 0.167, 5.978], [2.803, 8.039, 6.357], [2.924, 4.26, 7.348], [8.424, 0.917, 11.193], [10.269, 0.291, 7.588], [4.684, 2.943, 22.079], [7.438, 2.913, 21.064], [5.677, 4.711, 23.584], [2.613, 1.217, 20.854], [1.402, 6.458, 24.56], [4.612, 6.546, 21.872], [0.128, 3.68, 17.075], [1.4, 6.266, 20.646], [5.157, 6.511, 19.738], [8.948, 2.76, 17.978], [1.104, 5.587, 18.454], [8.054, 8.246, 22.521], [9.087, 1.209, 24.338], [7.191, 10.116, 20.825], [8.072, 1.123, 22.637], [5.675, 1.211, 23.591], [7.873, 2.959, 24.685], [2.732, 8.209, 24.522], [6.565, 6.464, 22.965], [4.051, 9.717, 18.108], [9.738, 9.688, 20.44], [1.402, 9.955, 24.564], [3.538, 8.255, 22.658], [6.566, 2.96, 22.966], [1.353, 2.838, 20.703], [7.871, 6.453, 24.681], [0.17, 1.283, 21.579], [9.386, 8.021, 16.487], [1.991, 8.221, 21.06], [2.17, 6.376, 22.688], [9.089, 4.709, 24.325], [2.009, 3.199, 18.69], [6.133, 2.901, 19.48], [2.728, 1.207, 24.511], [-0.349, 2.951, 23.622], [4.957, 6.321, 17.573], [6.566, 9.961, 22.969], [8.095, 4.805, 22.585], [8.117, 4.208, 18.894], [7.871, 9.955, 24.691], [-0.35, 6.457, 23.625], [-0.351, 9.955, 23.634], [5.675, 8.211, 23.592], [0.362, 4.704, 25.398], [3.617, 4.651, 22.644], [3.668, 1.206, 22.653], [5.983, 10.217, 18.839], [8.721, 5.076, 20.655], [5.781, 6.526, 15.69], [7.743, 6.256, 14.422], [9.088, 8.209, 24.334], [8.193, 8.263, 20.318], [2.73, 4.711, 24.51], [0.08, 4.48, 21.014], [5.957, 2.056, 15.121], [2.197, 9.992, 22.741], [7.51, 10.574, 14.675], [5.33, 4.598, 19.896], [2.941, 6.595, 17.411], [4.608, 9.915, 22.112], [0.362, 1.209, 25.407], [8.817, 1.041, 20.72], [6.033, 8.314, 19.572], [2.359, 4.717, 16.626], [7.707, 1.43, 18.852], [1.401, 2.956, 24.558], [0.361, 8.204, 25.406], [9.802, 6.832, 20.557], [1.244, 10.116, 20.826], [2.588, 4.609, 20.876], [10.126, 2.256, 19.442], [2.21, 2.966, 22.719], [6.258, 0.322, 16.887], [9.266, 4.892, 10.657], [6.286, 0.471, 15.397], [5.933, 4.519, 15.412], [10.054, 5.65, 15.337], [6.978, 6.329, 13.1], [1.331, 7.293, 14.758], [1.424, 4.208, 17.75], [0.224, 9.715, 14.999], [6.898, 7.936, 16.517], [2.114, 8.369, 17.288], [3.829, 7.032, 15.415], [4.963, 10.296, 14.882], [6.456, 3.236, 16.045], [1.669, 10.191, 18.868], [7.996, 3.184, 16.084], [3.175, 6.726, 19.391], [5.163, 1.254, 19.71], [5.882, 3.087, 17.43], [7.111, 6.443, 20.923], [5.644, 6.919, 13.558], [8.182, 8.061, 17.401], [8.063, 9.346, 18.266], [2.578, 9.838, 17.669], [8.199, 6.956, 18.464]]}, "run_times": ["melt and quench of 2 cells with the learned potential PET-MAD, 64 runs (169 atoms): 2,009 to 7,471 s each on 4 vCPUs (AMD EPYC, Intel Xeon).", "r²SCAN relaxation, 128 runs (169 atoms): 152 to 1,384 s each on 16 vCPUs (AMD EPYC, Intel Xeon).", "HSE06 single point, 4 runs (169 atoms): 619 to 763 s each on 16 vCPUs (AMD EPYC)."]}